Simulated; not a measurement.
{"formula": "Au2TiTe3", "space_group": "C2/m", "property": "surface energy and work function", "of": {"face": "(0 1 0)", "termination": "Au2TiTe3, with Au2TiTe3 at 2.06 Å beneath it as cut"}, "method": {"name": "r²SCAN+rVV10 on a slab", "program": "dft", "known_error": "In our r²SCAN tests, work functions were 0.2 eV too low on average and up to 0.7 (37 faces of 16 crystals), and five elements' mean surface energies within 21% of measurement; compounds' are untested."}, "notes": ["The surface stress is rough: in our test on one face of a metal, it went from 0.8 to 1.9 N/m with the mesh and the thickness.", "The cut breaks 5.4 Au–Te (2.68 to 2.96 Å), 5.4 Ti–Te (2.83 to 2.95 Å), 2.7 Au–Ti (3.00 Å) and 1.3 Au–Au (2.81 Å) bonds per nm², for the two new faces together.", "The slab is bare and stoichiometric. A learned potential (PET-OMat) chose its cut and starting positions, from which r²SCAN+rVV10 relaxed it, with its middle held. A reconstruction may have been missed, and no other thickness was tried.", "The values leave out spin–orbit coupling.", "The remaining notes are on the crystal's structure and ground state.", "Without spin–orbit coupling, a narrow gap in r²SCAN+rVV10 of a compound of Sb, Te, Hg or Tl can be too wide as well as too narrow."], "caution": "Some of these results are doubtful; see the notes after them.", "structure": {"cell": {"a": 20.279, "b": 4.127, "c": 7.337, "beta": 94.14}, "sites": [["Au", "4i", 0.0457, 0, 0.1565], ["Au", "4i", 0.2947, 0, 0.5498], ["Ti", "4i", 0.3538, 0, 0.9318], ["Te", "4i", 0.0983, 0, 0.8307], ["Te", "4i", 0.2437, 0, 0.1884], ["Te", "4i", 0.4244, 0, 0.6203]], "relaxed_in": "r²SCAN+rVV10", "starting_structure": "a guess, made by putting other elements into another crystal's structure, and relaxing or resizing it with learned potentials", "slab": {"atoms": 72, "thickness_A": 12.4, "surface_cell": {"a": 7.34, "b": 20.28, "gamma": 94.1}}}, "values": {"surface_energy_J_per_m2": 0.46, "work_function_eV": null, "tensile_surface_stress_averaged_over_directions_N_per_m": 0.3, "outer_atoms_move_out_from_slab_middle_A": {"Au": {"least": -0.58, "greatest": -0.19}, "Te": {"least": -0.11, "greatest": 0.72}, "Ti": -0.61}}, "ground_state": {"method": "r²SCAN+rVV10", "program": "dft", "energy_above_hull_meV_per_atom": 67, "magnetic_order": "none"}, "notes_on_the_results": {"notes": ["The crystal has next to no gap, but the slab has one of 0.21 eV, and its Fermi level is taken at the middle of that. So its levels are unreliable, and aren't given as values.", "Relaxing moves Te atoms by up to 1.5 Å, so the values are of a face that has rearranged, and may no longer end as it was cut."]}, "run_times": {"this_property": ["The learned potential PET-OMat, first guess at the structure, which DFT may not use (12 atoms): 10 s on 4 vCPUs (AMD EPYC).", "The learned potential PET-OMat, screening and relaxations of candidate slabs, 3 runs (at most 128 atoms): from 53 s (1 face) to 6.5 min (14 faces) on 16 vCPUs, summing to 8.5 min.", "r²SCAN+rVV10 relaxation in a fixed cell, 3 runs (cell with vacuum): from 41 s (24 atoms, 45 k-points, 6 steps) to 3.8 min (72 atoms, 10 k-points, 10 steps) on 16 vCPUs (Intel Xeon), summing to 5.8 min.", "r²SCAN+rVV10 single point, 6 runs: from 75 s (12 atoms, 784 k-points) to 2.5 min (24 atoms, 70 k-points, cell with vacuum) on 16 vCPUs (Intel Xeon), summing to 10 min.", "r²SCAN+rVV10 single point with band energies, 3 runs (cell with vacuum): from 64 s (24 atoms, 112 k-points, bands at 26 k-points) to 8.3 min (72 atoms, 24 k-points, bands at 11 k-points) on 16 vCPUs (Intel Xeon), summing to 12 min.", "Together these used 9.8 vCPU-hours.", "These runs were for 3 cuts of its faces together."]}}